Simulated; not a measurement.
{"material": "amorphous Hf₈₀Zr₂₀ oxide", "family": "amorphous high-κ oxides", "design": {"base": "Hf", "second": "Zr", "second_percent": 20, "third": null, "third_percent": 0, "fourth": null, "fourth_percent": 0, "nitrogen": 0}, "nominal_atomic_percent": {"Hf": 26.67, "O": 66.67, "Zr": 6.67}, "method": "One cell of this glass, which learned potentials quenched from the melt and DFT then relaxed. One cell's values scatter about the glass's. Springs kept the hot anions from pairing. So fast a quench leaves more disorder than a real glass has, and the composition may really crystallise or unmix. VASP then calculated the cells in r²SCAN+rVV10 at one k-point, without spin. A cell counts as relaxed if no force is over 0.15 eV/Å. A learned potential proposes how the ions follow a strain or a field, and directions in which it slides are pinned. That can leave one cell's modulus a fifth too high. The moduli are Voigt's averages, an upper bound. Neighbours are counted within 1.32 times the cation's usual distance to its three nearest anions, and their means are over the cations. The mean bond length averages each kind of bond's median. The formation energy is from the elements' crystals and molecules, whose runs had their own cutoff and k-meshes, with no correction. The electrons' responses are plain r²SCAN's. The spectrum is of independent electrons on a finer mesh, with the empty bands raised by HSE06's shift. Tauc's line is fitted where α is 30,000 to 200,000 per cm, and no gap is given where it ends well below the cells' lowest transitions. The index is at 633 nm, from ε∞ in a finite field, with that spectrum's dispersion.", "check_against_measurements": {"summary": "Against measurements on dense films and bulk glasses of oxides and oxynitrides, this method's mean error, and its root-mean-square error in a change, were: density 1% low and 5% (45 cases); Young's modulus 18% low and 21% (29 cases); index 1% high and 3% (34 cases); dielectric constant κ 3% low and 37% (76 cases); Tauc gap 13% low and 23% (31 cases, and 1 with no value). Over amorphous materials of all sorts, they were 1% high and 2% for 50 bond lengths, and 1% high and 13% for 53 coordination numbers. No formation energy or thermal conductivity was compared.", "properties": {"density": {"bar": "met", "least_change_taken_as_resolved": "12%"}, "Young's modulus": {"bar": "missed, with an error in a change of 21% (23% among films), against a bar of 11% and 64% for predicting no change", "least_change_taken_as_resolved": "26%"}, "refractive index": {"bar": "missed, with an error in a change of 4.1% among films, against a bar of 3.5% and 19% for predicting no change", "least_change_taken_as_resolved": "7%"}, "dielectric constant κ": {"bar": "missed, with an error in a change of 37% (45% among films), against a bar of 15% and 90% for predicting no change", "least_change_taken_as_resolved": "57%"}, "Tauc gap": {"bar": "missed, with an error in a change of 23%, against a bar of 9% and 39% for predicting no change", "least_change_taken_as_resolved": "26%"}, "mean bond length": {"bar": "missed, with an error in a change of 2.7% among films, against a bar of 2% and 22% for predicting no change", "least_change_taken_as_resolved": "4%"}, "mean coordination number": {"bar": "missed, with an error in a change of 13% (15% among films), against a bar of 10% and 69% for predicting no change", "least_change_taken_as_resolved": "17%"}}}, "atoms_in_the_cell": {"Hf": 27, "O": 68, "Zr": 7}, "density_g_per_cm3": 8.567, "youngs_modulus_gpa": 149.996, "mean_coordination": 6.529, "mean_bond_length_angstrom": 2.122, "formation_energy_ev_per_atom": -3.689, "static_dielectric_constant": 18.956, "refractive_index": 2.111, "tauc_gap_ev": 5.201, "bulk_modulus_gpa": 128.961, "shear_modulus_gpa": 57.419, "electronic_dielectric_constant": 4.318, "hse06_gap_between_levels_at_gamma_ev": 5.136, "failures": [], "structure_from_the_learned_potential": {"cubic_cell_side_angstrom": 10.871, "positions_angstrom": {"Hf": [[5.389, 5.357, 8.176], [8.192, 6.998, 7.835], [7.459, 10.5, 8.464], [0.129, 0.345, 6.654], [10.042, 0.631, 3.401], [7.577, 0.502, 0.713], [10.603, 6.857, 10.282], [10.739, 4.072, 8.364], [2.522, 4.945, 5.755], [4.322, 10.788, 10.486], [6.671, 4.774, 5.055], [3.033, 4.893, 10.611], [2.718, 2.298, 8.173], [6.372, 9.333, 2.981], [2.734, 1.823, 4.974], [7.63, 7.246, 0.662], [6.153, 3.213, 10.431], [5.661, 5.297, 2.015], [0.467, 7.262, 6.785], [5.099, 2.016, 2.532], [1.599, 1.637, 1.502], [6.953, 1.164, 4.937], [0.291, 8.728, 2.187], [10.202, 1.039, 9.587], [3.921, 8.169, 1.658], [4.621, 8.256, 8.677], [8.764, 9.079, 5.279]], "O": [[8.062, 8.936, 7.306], [9.235, 0.761, 7.785], [7.766, 5.724, 2.071], [9.64, 3.335, 6.65], [3.303, 3.142, 6.455], [2.106, 7.932, 2.35], [4.896, 1.442, 4.585], [5.883, 9.739, 9.516], [3.776, 6.046, 1.395], [4.4, 3.926, 9.33], [6.863, 3.98, 8.641], [0.732, 5.132, 6.612], [0.072, 2.4, 2.646], [4.547, 5.359, 6.297], [8.628, 4.872, 4.586], [10.419, 4.737, 2.683], [9.286, 0.901, 1.508], [1.583, 3.558, 4.586], [3.111, 1.729, 2.847], [8.761, 10.553, 10.07], [0.655, 2.087, 8.08], [10.138, 4.879, 10.602], [2.355, 7.09, 6.059], [0.513, 10.567, 8.675], [1.821, 4.067, 9.086], [7.526, 9.359, 1.257], [6.744, 0.65, 2.8], [0.247, 6.997, 3.512], [3.322, 9.774, 8.511], [2.063, 3.862, 1.271], [2.945, 5.733, 3.955], [0.589, 1.278, 4.858], [6.858, 3.01, 5.943], [4.533, 8.64, 3.693], [9.325, 2.893, 9.239], [0.364, 8.785, 0.185], [3.562, 8.675, 10.637], [6.356, 7.054, 8.825], [5.616, 6.139, 4.005], [2.338, 0.279, 0.075], [9.996, 6.067, 8.272], [2.304, 0.799, 6.633], [8.664, 7.511, 9.826], [9.201, 0.207, 5.355], [0.867, 10.738, 2.358], [5.559, 1.332, 0.582], [5.997, 3.642, 3.355], [7.769, 2.886, 0.825], [6.91, 9.981, 4.85], [0.933, 7.716, 8.709], [7.059, 5.755, 6.768], [4.793, 10.036, 1.586], [4.083, 1.389, 9.174], [0.258, 2.223, 0.069], [1.476, 6.225, 0.321], [4.959, 8.165, 6.734], [0.059, 9.245, 6.252], [9.783, 9.459, 3.478], [6.387, 5.344, 0.073], [5.866, 7.503, 1.687], [9.414, 7.184, 5.926], [6.851, 0.787, 6.957], [3.827, 6.409, 9.077], [4.757, 3.616, 1.124], [9.608, 7.321, 1.402], [7.786, 7.917, 3.8], [8.759, 2.217, 4.041], [7.084, 1.477, 9.492]], "Zr": [[4.27, 7.296, 5.14], [9.17, 6.437, 3.404], [10.235, 3.468, 4.57], [1.626, 5.689, 2.404], [9.73, 3.42, 1.075], [7.926, 2.536, 7.664], [1.725, 9.377, 9.652]]}}, "structure_relaxed_by_dft": {"cubic_cell_side_angstrom": 10.826, "positions_angstrom": {"Hf": [[5.453, 5.34, 8.276], [8.221, 7.009, 7.773], [7.558, 10.418, 8.479], [0.174, 0.317, 6.62], [10.053, 0.671, 3.392], [7.571, 0.659, 0.694], [10.6, 6.865, 10.218], [10.719, 4.068, 8.44], [2.513, 4.862, 5.789], [4.334, 10.68, 10.53], [6.508, 4.753, 5.088], [3.156, 4.953, 10.55], [2.796, 2.315, 8.242], [6.348, 9.317, 2.987], [2.733, 1.735, 5.02], [7.561, 7.599, 0.4], [5.737, 2.921, 10.219], [5.637, 5.219, 1.853], [0.49, 7.211, 6.777], [5.071, 1.977, 2.588], [1.609, 1.749, 1.523], [6.979, 1.128, 4.961], [0.275, 8.724, 2.155], [10.31, 1.031, 9.557], [3.872, 8.11, 1.74], [4.716, 8.22, 8.72], [8.768, 9.003, 5.213]], "O": [[7.945, 8.913, 7.19], [9.258, 0.74, 7.787], [7.64, 5.77, 1.523], [9.592, 3.369, 6.645], [3.304, 3.081, 6.468], [2.059, 7.911, 2.467], [4.907, 1.409, 4.624], [6.006, 9.628, 9.624], [3.713, 6.004, 1.518], [4.184, 3.841, 8.981], [6.777, 3.843, 8.665], [0.78, 5.118, 6.717], [0.127, 2.439, 2.715], [4.604, 5.275, 6.238], [8.457, 4.942, 4.474], [10.219, 4.682, 2.535], [9.236, 1.16, 1.528], [1.472, 3.48, 4.718], [3.084, 1.705, 2.915], [8.83, 10.589, 10.112], [0.698, 2.102, 8.081], [10.117, 4.883, 10.478], [2.369, 7.049, 6.029], [0.573, 10.47, 8.587], [1.807, 4.044, 9.163], [7.501, 9.438, 1.257], [6.754, 0.652, 2.836], [0.064, 6.924, 3.392], [3.515, 9.827, 8.587], [2.044, 3.891, 1.311], [2.886, 5.642, 3.988], [0.748, 1.016, 4.782], [6.875, 2.981, 5.915], [4.556, 8.567, 3.726], [9.286, 2.83, 9.278], [0.47, 8.788, 0.164], [3.562, 8.612, 10.651], [6.485, 7.017, 9.083], [5.599, 6.098, 3.873], [2.355, 0.382, 10.82], [9.983, 6.076, 8.269], [2.339, 0.759, 6.721], [8.795, 7.811, 9.626], [9.182, 0.203, 5.331], [0.818, 10.727, 2.217], [5.536, 1.215, 0.677], [5.965, 3.654, 3.304], [7.535, 2.926, 0.737], [6.903, 9.898, 4.845], [1.032, 7.674, 8.66], [7.032, 5.7, 6.85], [4.704, 9.989, 1.678], [4.302, 1.501, 9.317], [0.278, 2.282, 0.082], [1.517, 6.241, 0.318], [5.044, 7.939, 6.804], [0.066, 9.179, 6.205], [9.705, 9.476, 3.399], [5.513, 5.101, 10.575], [5.819, 7.487, 1.513], [9.374, 7.151, 5.989], [6.881, 0.757, 6.981], [3.809, 6.432, 9.035], [4.581, 3.433, 1.137], [9.517, 7.418, 1.233], [7.762, 7.868, 3.703], [8.739, 2.229, 4.07], [7.045, 1.378, 9.477]], "Zr": [[4.262, 7.194, 5.141], [8.975, 6.346, 3.063], [10.092, 3.568, 4.558], [1.616, 5.631, 2.375], [9.552, 3.379, 0.988], [7.923, 2.505, 7.666], [1.795, 9.329, 9.587]]}}, "run_times": ["melt and quench on the learned potential PET-MAD-S 1.6 (with VASP's single points, to correct its pressure), 6 runs (99 to 102 atoms): 3,767 to 12,728 s each on 4 vCPUs (AMD EPYC, Intel Xeon).", "r²SCAN+rVV10 relaxation in VASP, 6 runs (99 to 102 atoms): 471 to 1,698 s each on 16 vCPUs (AMD EPYC, Intel Xeon).", "r²SCAN response to a field in VASP, 4 runs (99 to 102 atoms): 890 to 2,166 s each on 16 vCPUs (AMD EPYC, Intel Xeon).", "r²SCAN+rVV10 force constants in VASP, 4 runs (99 to 102 atoms): 552 to 1,102 s each on 16 vCPUs (AMD EPYC).", "r²SCAN+rVV10 elastic constants in VASP, 6 runs (99 to 102 atoms): 890 to 1,618 s each on 16 vCPUs (AMD EPYC).", "HSE06 levels in VASP, 4 runs (99 to 102 atoms): 290 to 377 s each on 16 vCPUs (AMD EPYC).", "r²SCAN optical spectrum in VASP, 4 runs (99 to 102 atoms): 719 to 935 s each on 16 vCPUs (AMD EPYC)."]}